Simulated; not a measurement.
{"series": "Ions by the loss of OEt from B(OEt)X2, in the gas", "what_changes": "the ligand X", "about": "These values are gathered from the members' own records, and the series may have further members that aren't given here. A pair of members is compared in the methods that have both. The methods disagree on it if two put it in opposite orders, each by more than any stated margin, and it's otherwise too close to tell if one is within that margin. Signs are counted likewise. A percentage is null where the mean size is within the margin. Agreement between methods doesn't show that they're right.", "quantities": [{"quantity": "the threshold at 0 K of dissociative attachment, with the electron on what is lost, in eV", "methods_and_checks": ["A threshold is the least energy that an electron has to bring for the parts at rest, with no barrier or resonance calculated, and a negative one means that the step gives out energy. Single points in PySCF, in a triple-zeta basis with diffuse functions (quadruple zeta for CCSD(T)), on ωB97X-D3(BJ) structures, with a shared spin–orbit shift and, unless the value is vertical, zero-point energy. A member may never have been made. Each ion has the lowest form that any start reached. Other isomers weren't searched for, and may lie lower. Thresholds of attachment aren't checked against measurements."], "members": [{"member": "e⁻ + BH2(OEt) → BH2 + OEt⁻ (X = H)", "ωB97M-V": 4.45, "PBE0-D3(BJ)": 4.31, "r²SCAN-D4": 4.16, "B2GP-PLYP-D3(BJ)": 4.35, "CCSD(T)": 4.37}, {"member": "e⁻ + BMe2(OEt) → BMe2 + OEt⁻ (X = Me)", "ωB97M-V": 4.29, "PBE0-D3(BJ)": 4.1, "r²SCAN-D4": 3.95, "B2GP-PLYP-D3(BJ)": 4.19, "CCSD(T)": 4.24}, {"member": "e⁻ + BCl2(OEt) → BCl2 + OEt⁻ (X = Cl)", "ωB97M-V": 4.3, "PBE0-D3(BJ)": 4.1, "r²SCAN-D4": 3.93, "B2GP-PLYP-D3(BJ)": 4.2, "CCSD(T)": 4.21}], "agreement": {"margin": 0.05, "all methods": {"on_each_member's_sign": {"agree": 3, "disagree": 0}, "on_each_pair's_order": {"agree": 2, "disagree": 0, "too_close_to_tell": 1}}, "PBE0-D3(BJ) against ωB97M-V": {"on_each_member's_sign": {"agree": 3, "disagree": 0}, "on_each_pair's_order": {"agree": 2, "disagree": 0, "too_close_to_tell": 1}, "mean_difference": -0.177, "mean_absolute_difference_as_percent_of_the_mean_size": 4.1, "mean_absolute_difference_in_changes_between_members_as_percent_of_their_mean_size": 37.5}, "r²SCAN-D4 against ωB97M-V": {"on_each_member's_sign": {"agree": 3, "disagree": 0}, "on_each_pair's_order": {"agree": 2, "disagree": 0, "too_close_to_tell": 1}, "mean_difference": -0.333, "mean_absolute_difference_as_percent_of_the_mean_size": 7.7, "mean_absolute_difference_in_changes_between_members_as_percent_of_their_mean_size": 50.0}, "B2GP-PLYP-D3(BJ) against ωB97M-V": {"on_each_member's_sign": {"agree": 3, "disagree": 0}, "on_each_pair's_order": {"agree": 2, "disagree": 0, "too_close_to_tell": 1}, "mean_difference": -0.1, "mean_absolute_difference_as_percent_of_the_mean_size": 2.3, "mean_absolute_difference_in_changes_between_members_as_percent_of_their_mean_size": 0.0}, "CCSD(T) against ωB97M-V": {"on_each_member's_sign": {"agree": 3, "disagree": 0}, "on_each_pair's_order": {"agree": 2, "disagree": 0, "too_close_to_tell": 1}, "mean_difference": -0.0733, "mean_absolute_difference_as_percent_of_the_mean_size": 1.7, "mean_absolute_difference_in_changes_between_members_as_percent_of_their_mean_size": 25.0}}}, {"quantity": "the threshold at 0 K of dissociative ionisation, in eV", "methods_and_checks": ["A threshold is the least energy that an electron has to bring for the parts at rest, with no barrier or resonance calculated, and a negative one means that the step gives out energy. Single points in PySCF, in a triple-zeta basis with diffuse functions (quadruple zeta for CCSD(T)), on ωB97X-D3(BJ) structures, with a shared spin–orbit shift and, unless the value is vertical, zero-point energy. A member may never have been made. Each ion has the lowest form that any start reached. Other isomers weren't searched for, and may lie lower. The check that follows covers only the members that are marked as within it. On 16 measured thresholds of dissociative ionisation (of halomethanes, three hydrides and three carbonyls), ωB97M-V is off by a mean of 0.25 eV (2.1%), which passes the limit of 3% that was set beforehand, as do its trends."], "members": [{"member": "e⁻ + BH2(OEt) → BH2⁺ + OEt + 2 e⁻ (X = H)", "note": "OEt keeps 1 imaginary mode, of up to 64i cm⁻¹, which pushing the atoms that way didn't remove.", "ωB97M-V": 14.15, "PBE0-D3(BJ)": 14.2, "r²SCAN-D4": 14.2, "B2GP-PLYP-D3(BJ)": 14.16, "CCSD(T)": 14.24}, {"member": "e⁻ + BMe2(OEt) → BMe2⁺ + OEt + 2 e⁻ (X = Me)", "note": "OEt keeps 1 imaginary mode, of up to 64i cm⁻¹, which pushing the atoms that way didn't remove.", "ωB97M-V": 11.7, "PBE0-D3(BJ)": 11.64, "r²SCAN-D4": 11.56, "B2GP-PLYP-D3(BJ)": 11.79, "CCSD(T)": 11.97}, {"member": "e⁻ + BCl2(OEt) → BCl2⁺ + OEt + 2 e⁻ (X = Cl)", "note": "OEt keeps 1 imaginary mode, of up to 64i cm⁻¹, which pushing the atoms that way didn't remove.", "ωB97M-V": 13.05, "PBE0-D3(BJ)": 13.01, "r²SCAN-D4": 12.91, "B2GP-PLYP-D3(BJ)": 13.11, "CCSD(T)": 13.21}], "agreement": {"margin": 0.05, "all methods": {"on_each_member's_sign": {"agree": 3, "disagree": 0}, "on_each_pair's_order": {"agree": 3, "disagree": 0}}, "PBE0-D3(BJ) against ωB97M-V": {"on_each_member's_sign": {"agree": 3, "disagree": 0}, "on_each_pair's_order": {"agree": 3, "disagree": 0}, "mean_difference": -0.0167, "mean_absolute_difference_as_percent_of_the_mean_size": 0.4, "mean_absolute_difference_in_changes_between_members_as_percent_of_their_mean_size": 4.5}, "r²SCAN-D4 against ωB97M-V": {"on_each_member's_sign": {"agree": 3, "disagree": 0}, "on_each_pair's_order": {"agree": 3, "disagree": 0}, "mean_difference": -0.0767, "mean_absolute_difference_as_percent_of_the_mean_size": 0.8, "mean_absolute_difference_in_changes_between_members_as_percent_of_their_mean_size": 7.8}, "B2GP-PLYP-D3(BJ) against ωB97M-V": {"on_each_member's_sign": {"agree": 3, "disagree": 0}, "on_each_pair's_order": {"agree": 3, "disagree": 0}, "mean_difference": 0.0533, "mean_absolute_difference_as_percent_of_the_mean_size": 0.4, "mean_absolute_difference_in_changes_between_members_as_percent_of_their_mean_size": 3.3}, "CCSD(T) against ωB97M-V": {"on_each_member's_sign": {"agree": 3, "disagree": 0}, "on_each_pair's_order": {"agree": 3, "disagree": 0}, "mean_difference": 0.173, "mean_absolute_difference_as_percent_of_the_mean_size": 1.3, "mean_absolute_difference_in_changes_between_members_as_percent_of_their_mean_size": 7.3}}}, {"quantity": "the threshold at 0 K of dissociative attachment, with the electron on what remains, in eV", "methods_and_checks": ["A threshold is the least energy that an electron has to bring for the parts at rest, with no barrier or resonance calculated, and a negative one means that the step gives out energy. Single points in PySCF, in a triple-zeta basis with diffuse functions (quadruple zeta for CCSD(T)), on ωB97X-D3(BJ) structures, with a shared spin–orbit shift and, unless the value is vertical, zero-point energy. A member may never have been made. Each ion has the lowest form that any start reached. Other isomers weren't searched for, and may lie lower. Thresholds of attachment aren't checked against measurements."], "members": [{"member": "e⁻ + BH2(OEt) → BH2⁻ + OEt (X = H)", "note": "The singlet of BH2⁻ lies too close to its triplet to be sure of its spin. OEt keeps 1 imaginary mode, of up to 64i cm⁻¹, which pushing the atoms that way didn't remove.", "ωB97M-V": 5.72, "PBE0-D3(BJ)": 5.37, "r²SCAN-D4": 5.17, "B2GP-PLYP-D3(BJ)": 5.81, "CCSD(T)": 5.77}, {"member": "e⁻ + BMe2(OEt) → BMe2⁻ + OEt (X = Me)", "note": "OEt keeps 1 imaginary mode, of up to 64i cm⁻¹, which pushing the atoms that way didn't remove.", "ωB97M-V": 5.78, "PBE0-D3(BJ)": 5.67, "r²SCAN-D4": 5.6, "B2GP-PLYP-D3(BJ)": 5.84, "CCSD(T)": 5.73}, {"member": "e⁻ + BCl2(OEt) → BCl2⁻ + OEt (X = Cl)", "note": "OEt keeps 1 imaginary mode, of up to 64i cm⁻¹, which pushing the atoms that way didn't remove.", "ωB97M-V": 4.42, "PBE0-D3(BJ)": 4.4, "r²SCAN-D4": 4.34, "B2GP-PLYP-D3(BJ)": 4.58, "CCSD(T)": 4.44}], "agreement": {"margin": 0.05, "all methods": {"on_each_member's_sign": {"agree": 3, "disagree": 0}, "on_each_pair's_order": {"agree": 2, "disagree": 0, "too_close_to_tell": 1}}, "PBE0-D3(BJ) against ωB97M-V": {"on_each_member's_sign": {"agree": 3, "disagree": 0}, "on_each_pair's_order": {"agree": 3, "disagree": 0}, "mean_difference": -0.16, "mean_absolute_difference_as_percent_of_the_mean_size": 3.0, "mean_absolute_difference_in_changes_between_members_as_percent_of_their_mean_size": 24.3}, "r²SCAN-D4 against ωB97M-V": {"on_each_member's_sign": {"agree": 3, "disagree": 0}, "on_each_pair's_order": {"agree": 3, "disagree": 0}, "mean_difference": -0.27, "mean_absolute_difference_as_percent_of_the_mean_size": 5.1, "mean_absolute_difference_in_changes_between_members_as_percent_of_their_mean_size": 34.6}, "B2GP-PLYP-D3(BJ) against ωB97M-V": {"on_each_member's_sign": {"agree": 3, "disagree": 0}, "on_each_pair's_order": {"agree": 2, "disagree": 0, "too_close_to_tell": 1}, "mean_difference": 0.103, "mean_absolute_difference_as_percent_of_the_mean_size": 1.9, "mean_absolute_difference_in_changes_between_members_as_percent_of_their_mean_size": 7.4}, "CCSD(T) against ωB97M-V": {"on_each_member's_sign": {"agree": 3, "disagree": 0}, "on_each_pair's_order": {"agree": 2, "disagree": 0, "too_close_to_tell": 1}, "mean_difference": 0.00667, "mean_absolute_difference_as_percent_of_the_mean_size": 0.8, "mean_absolute_difference_in_changes_between_members_as_percent_of_their_mean_size": 7.4}}}]}